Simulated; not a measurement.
{"formula": "Ba3Tb2P4S16", "space_group": "Pbcn", "property": "relaxed structure and ground state", "method": {"name": "HSEsol", "program": "our DFT code", "in_general": "The crystal is relaxed with density functional theory in our DFT code, a plane-wave PAW code, using HSEsol, a hybrid of PBEsol with a quarter of exact exchange at short range, with spin. DFT starts from a learned potential's guess (PET-MAD or PET-OMat) where that lies near the starting structure, and from the starting structure too where the guess goes far. A few collinear magnetic orders are tried wherever a moment survives, and the relaxation keeps the starting symmetry unless such an order lowers it. All this is at 0 K, for perfectly ordered crystals, without zero-point energy, spin–orbit coupling, a Hubbard U or long-range dispersion forces. Here r²SCAN relaxes each crystal first and searches its magnetic orders. HSEsol then relaxes it again on a coarser k-mesh, and its energy is corrected to the usual mesh by the change that r²SCAN shows between the two. In HSE06, where we tested it, that leaves an error of about 2 meV per atom in an insulator, and up to 20 in a metal. Where both functionals give a crystal no moments and a gap of over 0.15 eV, and r²SCAN shows that the coarser mesh displaces its structure, that is corrected in the same way.", "caveats": ["Holding 4f in the core can leave false steps in formation energy against La and Lu, which keep it in the valence. We haven't measured them in HSEsol. A frozen 4f shell overstates the lanthanides' contraction. In our r²SCAN tests against measured cells, insulators' volumes were typically 2% too large with Pr or Nd and 1 to 2% too small with Dy to Tm, against 0.5% too large with Y, La or Lu.", "HSEsol keeps HSE06's screening length, which HSE06's authors chose partly by its agreement with 13 solids' measured band gaps, and this crystal may have been among them.", "Our PAW files hold the 4f electrons of Tb in the core, as those of a trivalent ion, so its 4f moments and levels are left out unless a method treats that shell by name."]}, "notes": ["Tb is calculated as trivalent, with its 4f electrons held in the core, so their moment and levels are left out. Its PAW file is pslibrary's, regenerated by Quantum ESPRESSO 7.5's atomic code with an added f projector that was set by agreement with VASP.", "Holding 4f in the core can leave false steps in formation energy against La and Lu, which keep it in the valence. We haven't measured them in HSEsol. A frozen 4f shell overstates the lanthanides' contraction. In our r²SCAN tests against measured cells, insulators' volumes were typically 2% too large with Pr or Nd and 1 to 2% too small with Dy to Tm, against 0.5% too large with Y, La or Lu."], "values": {"volume_Å3_per_atom": 24.44, "density_g_per_cm3": 3.71, "formation_energy_eV_per_atom": -1.358, "band_gap_eV": 3.33, "least_direct_gap_eV": 3.34, "magnetic_order_without_4f_moments": "none"}, "structure": {"cell": {"a": 19.001, "b": 10.236, "c": 12.564}, "sites": [["Ba", "4c", 0, 0.117, 0.25], ["Ba", "8d", 0.2273, 0.2107, 0.6082], ["Tb", "8d", 0.0736, 0.3726, 0.8874], ["P", "8d", 0.103, 0.4956, 0.1397], ["P", "8d", 0.1312, 0.0622, 0.9515], ["S", "8d", 0.0163, 0.3875, 0.0994], ["S", "8d", 0.0315, 0.1191, 0.9146], ["S", "8d", 0.0688, 0.3191, 0.6687], ["S", "8d", 0.1471, 0.0692, 0.1129], ["S", "8d", 0.1503, 0.1166, 0.3936], ["S", "8d", 0.1525, 0.4336, 0.27], ["S", "8d", 0.1688, 0.494, 0.514], ["S", "8d", 0.1926, 0.208, 0.8866]], "relaxed_in": "HSEsol", "starting_structure": "a measured one from the Crystallography Open Database", "before_relaxation": {"space_group": "Pbcn", "cell": {"a": 19.113, "b": 10.261, "c": 12.616}, "sites": [["Ba", "4c", 0, 0.1196, 0.25], ["Ba", "8d", 0.2278, 0.2111, 0.6112], ["Tb", "8d", 0.0736, 0.3715, 0.887], ["P", "8d", 0.1027, 0.4954, 0.1397], ["P", "8d", 0.1312, 0.0609, 0.9514], ["S", "8d", 0.0163, 0.3868, 0.1001], ["S", "8d", 0.0316, 0.1175, 0.9142], ["S", "8d", 0.0695, 0.3189, 0.6675], ["S", "8d", 0.1469, 0.0689, 0.1127], ["S", "8d", 0.1503, 0.1181, 0.3945], ["S", "8d", 0.1528, 0.4327, 0.2698], ["S", "8d", 0.1684, 0.4938, 0.5139], ["S", "8d", 0.1929, 0.2058, 0.8854]]}}, "measured": ["The calculation began from the structure of COD 4000674 (Klawitter et al., Chemistry of Materials, 2005, doi:10.1021/cm051860n)."], "notes_on_the_results": {"notes": ["Relaxed Ba₃Tb₂P₄S₁₆: space group Pbcn, 100 atoms in the primitive cell, 24.44 Å³ per atom, 3.71 g/cm³", "Neighbours: Ba1 has 8 S at 3.24 to 3.38 Å [distorted BaS₈ cube]. Ba2 has 9 S at 3.20 to 3.56 Å. Tb has 8 S at 2.74 to 3.00 Å. P1 and P2 have 4 S at 1.99 to 2.06 Å. S1 and S3 have 1 P at 2.04 to 2.05 Å, 2 Tb at 2.80 to 3.00 Å and 1 Ba at 3.30 to 3.37 Å. S2 and S6 have 1 P at 1.99 to 2.04 Å, 1 Tb at 2.74 to 2.89 Å and 1 Ba at 3.24 to 3.40 Å. S4 has 1 P at 2.05 Å and 3 Ba (1 at 3.25, 1 at 3.28 and 1 at 3.32 Å). S5 has 1 P at 2.00 Å and 2 Ba at 3.21 and 3.38 Å. S7 and S8 have 1 P at 2.02 to 2.06 Å, 1 Tb at 2.77 to 2.82 Å and 2 Ba at 3.20 to 3.56 Å. The shortest Ba–P distance is 3.84 Å.", "Formation energy: −1.358 eV per atom, from bcc Ba (space group Im-3m), hcp Tb (space group P6_3/mmc, with weak ferromagnetic 5d moments in HSEsol), black P (space group Cmce; measured enthalpies usually start from red P or else from white P, which lies higher) and orthorhombic S₈ (space group Fddd).", "Magnetism: no moments. Tb's 4f moment is left out, since its 4f electrons are held in the core.", "r²SCAN had relaxed the crystal to 25.43 Å³ per atom.", "Band gap (HSEsol): 3.33 eV, indirect, from Γ to a point near k = (0.05, 0.19, 0.21). At their nearest, the two edges' k-points lie 0.16 Å⁻¹ apart. The least direct gap is 3.34 eV, at a point near k = (0, 0, 0.17). On this structure r²SCAN's gap is 2.75 eV, and direct. Here k is in the reciprocal axes of the conventional cell."]}, "run_times": {"this_calculation": ["The learned potential PET-OMat, first guess at the structure, which DFT may not use (100 atoms): 12 s on 4 vCPUs (Intel Xeon).", "Our DFT code, r²SCAN single point, 4 runs (100 atoms): from 28 s (2 k-points) to 2.2 min (18 k-points) on 16 vCPUs, summing to 4.1 min.", "Our DFT code, r²SCAN relaxation (100 atoms, 4 k-points, 6 steps): 55 s on 16 vCPUs (Intel Xeon).", "Our DFT code, HSEsol relaxation (100 atoms, 2 k-points, 6 steps): 4.2 h on 32 vCPUs (Intel Xeon).", "Our DFT code, r²SCAN single point with band energies, 3 runs (100 atoms, 4 k-points): from 65 s (bands at 17 k-points) to 3.0 min (bands at 20 k-points) on 16 vCPUs, summing to 5.7 min.", "Our DFT code, HSEsol single point with band energies (100 atoms, 2 k-points, bands at 2 k-points): 71 min on 32 vCPUs (AMD EPYC).", "Together these used 176 vCPU-hours."]}}